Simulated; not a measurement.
{"formula": "SrMg2Sb2", "space_group": "P-3m1", "property": "doping limits", "method": {"name": "r²SCAN+rVV10 supercells of the charged native defects, at one k-point, corrected for their size, and set against HSE06's band edges", "program": "VASP 6.6.1, with our DFT code for the band edges and the permittivity, and pydefect 0.10.1 for the correction", "known_error": "Where two crystals' limits differed by 0.75 eV or more, the one with the lower value had reached the higher measured carrier density in 26 of 26 p-type pairs, mostly against three oxides, and 36 of 47 n-type ones, and in wide gaps the limits can be too hopeful by 0.7 eV or more."}, "notes": ["The limits are from vacancies of Sr, Mg and Sb; interstitial Sr, Mg and Sb; the antisites Sb on Sr, Sb on Mg, Sr on Sb and Mg on Sb. Net charges are in brackets, with any spin. With its electrons paired, each is taken at its usual charges, or, if it has none, at growing charges of both signs, up to one that is too great for it, and beyond 4 only as far as its ions' full charges lead. Unpaired electrons are tried where one of those states has a level for them. A listed state needn't be the defect's stable one anywhere in the gap, and at a high charge may include carriers that the host traps beside it. The supercell has 50 atoms, and its images lie 11.3 Å apart. There, at one mean-value k-point, away from Γ, VASP relaxed 86 defect structures with PBEsol, and then, with r²SCAN+rVV10, each defect's best at each charge that it held. A relaxation stops, often at its first step in the second functional, once it is predicted to gain under 4 meV more in the first or 8 meV in the second, and that gain is counted. One that runs out of steps may have up to 50 meV left. The size correction (after Kumagai and Oba) uses a static permittivity of 13.2 to 14.6 by axis.", "A limit is the Fermi level at which the first of these native defects costs nothing, and says nothing of whether a dopant dissolves or is shallow.", "The remaining notes are on the crystal's structure and ground state.", "The gap in r²SCAN+rVV10 is typically 20 to 30% too narrow, by our tests.", "With spin–orbit coupling a gap in r²SCAN+rVV10 is usually too narrow, so it needn't be nearer the real one than the gap without."], "values": {"host_band_gap_eV": 1.5, "p_type_limit_above_valence_band_eV": -0.28, "n_type_limit_below_conduction_band_eV": -0.35, "growth_for_these_limits": "the best for each doping"}, "structure": {"cell": {"a": 4.708, "c": 7.821}, "sites": [["Sr", "1a", 0, 0, 0], ["Mg", "2d", "1/3", "2/3", 0.3723], ["Sb", "2d", "1/3", "2/3", 0.7429]], "relaxed_in": "r²SCAN+rVV10", "starting_structure": "a measured one from the Crystallography Open Database"}, "ground_state": {"method": "r²SCAN+rVV10", "program": "our DFT code", "energy_above_hull_meV_per_atom": 0, "magnetic_order": "none"}, "notes_on_the_results": {"notes": ["Aligned by the mean electrostatic potential, HSE06's valence-band top lies 0.18 eV below r²SCAN+rVV10's, and its conduction-band bottom 0.04 eV above r²SCAN+rVV10's, whose gap is 1.28 eV with the supercell's settings. These values leave out spin–orbit coupling, which narrows the ground state's gap by 0.21 eV. The chemical potentials are bounded by the crystal's competing phases, calculated in our DFT code with r²SCAN+rVV10 at 0 K. Any lower form of its own formula is ignored.", "p-type limit: −0.28 eV, counted from the valence-band top into the gap, and so inside the band. Only with the Fermi level there would interstitial Mg (2+) cost nothing. By HSE06's edges that is too near the edge to tell whether p-type doping is hindered. This is in the growth that favours p-type doping most, with chemical potentials, counted from the elements at 0 K, of −2.45 eV for Sr, −1.10 eV for Mg and 0.00 eV for Sb, in equilibrium with elemental Sb and solid SrSb₂ from the Materials Project.", "In that growth, with the Fermi level at the valence-band top, the formation energies, in the order in which the donors would pin it, are 0.56 eV for interstitial Mg (2+), 0.77 eV for Sb on Mg (2+, spin 1/2), 1.37 eV for interstitial Sb (3+), 1.22 eV for interstitial Sr (2+), 0.68 eV for Sb on Mg (+), 1.60 eV for interstitial Sb (2+, spin 1/2), 2.95 eV for the Sb vacancy (3+), 1.19 eV for Sb on Sr (+), 2.62 eV for the Sb vacancy (2+, spin 1/2), 1.39 eV for interstitial Mg (+, spin 1/2), 7.48 eV for Sr on Sb (5+), 4.54 eV for Mg on Sb (3+), 6.41 eV for Sr on Sb (4+, spin 1/2), 5.85 eV for Sr on Sb (3+), 2.07 eV for interstitial Sb (+), 4.46 eV for Mg on Sb (2+, spin 1/2), 2.70 eV for the Sb vacancy (+), 6.22 eV for Sr on Sb (2+, spin 1/2), 4.78 eV for Mg on Sb (+, spin 1) and 6.96 eV for Sr on Sb (+, spin 1). Where a defect costs more at a greater charge, by these energies it never takes that charge with the Fermi level in the gap. Interstitial Mg (2+) has 6 Mg at 3.08 Å, 6 Sb at 3.19 to 3.23 Å and 2 Sr at 3.95 to 3.98 Å.", "n-type limit: −0.35 eV, counted from the conduction-band bottom into the gap, and so inside the band. Only with the Fermi level there would the Mg vacancy (2−) cost nothing. This is in the growth that favours n-type doping most, with chemical potentials, counted from the elements at 0 K, of −0.95 eV for Sr, 0.00 eV for Mg and −1.85 eV for Sb, in equilibrium with elemental Mg and solid Sr₂MgSb₂ from OQMD.", "In that growth, with the Fermi level at the conduction-band bottom, the formation energies, in the order in which the acceptors would pin it, are 0.70 eV for the Mg vacancy (2−), 1.44 eV for the Sr vacancy (2−), 2.82 eV for Mg on Sb (3−), 2.35 eV for Mg on Sb (2−, spin 1/2), 4.78 eV for interstitial Sb (3−), 4.82 eV for Sb on Sr (3−), 2.23 eV for Mg on Sb (−, spin 1), 4.48 eV for interstitial Sb (2−, spin 1/2), 4.83 eV for Sb on Sr (2−, spin 1/2), 4.17 eV for interstitial Sb (−), 4.88 eV for Sb on Sr (−) and 4.91 eV for Sr on Sb (−). Where a defect costs more at a greater charge, by these energies it never takes that charge with the Fermi level in the gap. Around the Mg vacancy (2−), its 4 nearest Sb (at first 2.86 to 2.90 Å away) move about 0.05 Å outwards, and its 3 nearest Mg (at first 3.37 Å away) move about 0.2 Å inwards.", "Sb on Sr (3+), Sb on Sr (2+), Sb on Mg (3+), Mg on Sb (5+) and Mg on Sb (4+) are left out, since each doesn't hold that charge here, and takes electrons from the valence band or from distant atoms. The Sb vacancy (3−), the Sb vacancy (−), the Sb vacancy (2−), Sb on Sr (5−), Sb on Sr (4−), Sr on Sb (3−) and Sr on Sb (2−) are left out, since each doesn't hold that charge here, and gives electrons to the conduction band or to distant atoms. Whether a defect holds a charge was tested only in PBEsol or r²SCAN, so a state that is left out might be held with the Fermi level between r²SCAN's band edge and HSE06's. The p-type limit lies beyond r²SCAN's own band edge, so such a state could pin the Fermi level sooner. A hole or an electron in a wide orbital that is made of a band's own states is taken to move with that band's edge from r²SCAN to HSE06. The formation energies above include that change, which is 0.04 eV for interstitial Mg (+, spin 1/2)."]}, "run_times": {"this_property": ["Our DFT code, r²SCAN single point, 2 runs (5 atoms): 5 s (75 k-points) and 7 s (288 k-points) on 4 vCPUs (AMD EPYC).", "Our DFT code, r²SCAN single point with band energies, 2 runs (5 atoms, 75 k-points): 6 s (bands at 22 k-points) and 9 s (bands at 68 k-points) on 4 vCPUs (AMD EPYC).", "Our DFT code, HSE06 single point with band energies (5 atoms, 144 k-points, bands at 1 k-point): 16 s on 16 vCPUs (AMD EPYC).", "Our DFT code, r²SCAN single point with band energies (5 atoms, 144 k-points, bands at 4 k-points): 3 s on 4 vCPUs (AMD EPYC).", "Our DFT code, r²SCAN DFPT Γ-point phonons, permittivity and Born charges with their ground state (5 atoms, 144 k-points, 405-point k-mesh for the density and further k-points of its own for the field's response): 48 s on 16 vCPUs (Intel Xeon).", "pydefect, finite-size charge corrections, 122 runs: 2 to 4 s each on 4 vCPUs (AMD EPYC), summing to 4.2 min.", "Its runs, timed or not, include those on the perfect crystal, and any on an element, but not those behind its hull of competing phases."]}}